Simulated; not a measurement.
{"formula": "Cu2WO4", "space_group": "P-1", "property": "electric field gradients and quadrupole couplings", "method": {"name": "r²SCAN", "program": "dft", "known_error": "In our tests on 74 crystals, 83 quadrupole couplings of various elements lay typically 10% from the measured ones, and within 25% four times in five, though small ones can be far off."}, "notes": ["The gradients are for atoms at rest. Vzz is the tensor's principal value of largest size. A coupling is the size of eQVzz/h, for the isotope's tabulated quadrupole moment Q (Stone, IAEA, INDC(NDS)-0833, 2021). A site's number counts its element's sites in the structure's order.", "Spin–orbit coupling is left out, which can move the gradients at and beside W. In our tests it moved some heavy elements' by next to nothing, and Bi's in Bi₂Se₃ by over half.", "We haven't compared a gradient at W1 and W2 with measurement, so the known error doesn't cover it.", "The remaining notes are on the crystal's structure and ground state.", "r²SCAN binds monovalent Cu in oxides too weakly against divalent Cu and the metal, by about 0.1 eV for each Cu atom in our test against measurement. So it makes Cu₂O unstable against CuO and Cu, though the real one is stable.", "r²SCAN puts Cu's and Ag's filled d levels too high, so such a compound's gap is typically 0.8 to 1.5 eV too narrow, and can close."], "caution": "Some of these results are doubtful; see the notes after them.", "values": {"sites": {"Cu1": {"Vzz_1e21_V_per_m2": -6.77, "asymmetry": 0.13, "Vzz_axis": "towards a neighbouring O", "isotope": "63Cu", "quadrupole_coupling_size_MHz": 36.0, "highest_NQR_line_MHz": 18.0}, "Cu2": {"Vzz_1e21_V_per_m2": -6.52, "asymmetry": 0.64, "Vzz_axis": "towards a neighbouring O", "isotope": "63Cu", "quadrupole_coupling_size_MHz": 34.7, "highest_NQR_line_MHz": 18.5}, "Cu3": {"Vzz_1e21_V_per_m2": -7.32, "asymmetry": 0.74, "Vzz_axis": "towards a neighbouring O", "isotope": "63Cu", "quadrupole_coupling_size_MHz": 38.9, "highest_NQR_line_MHz": 21.2}, "Cu4": {"Vzz_1e21_V_per_m2": -7.1, "asymmetry": 0.13, "Vzz_axis": "towards a neighbouring O", "isotope": "63Cu", "quadrupole_coupling_size_MHz": 37.8, "highest_NQR_line_MHz": 18.9}, "Cu5": {"Vzz_1e21_V_per_m2": 6.5, "asymmetry": 0.94, "Vzz_axis": "at 83° to its shortest bond (to O)", "isotope": "63Cu", "quadrupole_coupling_size_MHz": 34.6, "highest_NQR_line_MHz": 19.6}, "W1": {"Vzz_1e21_V_per_m2": 16.2, "asymmetry": 0.29}, "W2": {"Vzz_1e21_V_per_m2": 10.9, "asymmetry": 0.39}, "O1": {"Vzz_1e21_V_per_m2": -4.08, "asymmetry": 0.21, "isotope": "17O", "quadrupole_coupling_size_MHz": 2.53, "highest_NQR_line_MHz": 0.752}, "O2": {"Vzz_1e21_V_per_m2": 1.69, "asymmetry": 0.32, "isotope": "17O", "quadrupole_coupling_size_MHz": 1.04, "highest_NQR_line_MHz": 0.307}, "O3": {"Vzz_1e21_V_per_m2": 2.88, "asymmetry": 0.64, "isotope": "17O", "quadrupole_coupling_size_MHz": 1.79, "highest_NQR_line_MHz": 0.502}, "O4": {"Vzz_1e21_V_per_m2": -3.37, "asymmetry": 0.41, "isotope": "17O", "quadrupole_coupling_size_MHz": 2.09, "highest_NQR_line_MHz": 0.608}, "O5": {"Vzz_1e21_V_per_m2": 2.27, "asymmetry": 0.41, "isotope": "17O", "quadrupole_coupling_size_MHz": 1.4, "highest_NQR_line_MHz": 0.408}, "O6": {"Vzz_1e21_V_per_m2": -4.63, "asymmetry": 0.19, "isotope": "17O", "quadrupole_coupling_size_MHz": 2.86, "highest_NQR_line_MHz": 0.853}, "O7": {"Vzz_1e21_V_per_m2": -4.49, "asymmetry": 0.43, "isotope": "17O", "quadrupole_coupling_size_MHz": 2.78, "highest_NQR_line_MHz": 0.805}, "O8": {"Vzz_1e21_V_per_m2": 1.96, "asymmetry": 0.22, "isotope": "17O", "quadrupole_coupling_size_MHz": 1.22, "highest_NQR_line_MHz": 0.361}}}, "structure": {"cell": {"a": 5.861, "b": 7.891, "c": 8.141, "alpha": 110.18, "beta": 95.09, "gamma": 92.99}, "sites": [["Cu", "1a", 0, 0, 0], ["Cu", "1b", 0, 0, 0.5], ["Cu", "2i", 0.1282, 0.3616, 0.048], ["Cu", "2i", 0.1429, 0.2423, 0.3368], ["Cu", "2i", 0.2192, 0.7041, 0.4012], ["W", "2i", 0.3476, 0.638, 0.7748], ["W", "2i", 0.4913, 0.072, 0.82], ["O", "2i", 0.1342, 0.6644, 0.6026], ["O", "2i", 0.139, 0.5417, 0.8756], ["O", "2i", 0.2494, 0.0651, 0.6695], ["O", "2i", 0.28, 0.8216, 0.2472], ["O", "2i", 0.2921, 0.9226, 0.9488], ["O", "2i", 0.4196, 0.287, 0.0085], ["O", "2i", 0.4341, 0.1735, 0.2867], ["O", "2i", 0.4891, 0.4537, 0.6582]], "relaxed_in": "r²SCAN", "starting_structure": "a calculated one from the Open Quantum Materials Database"}, "ground_state": {"method": "r²SCAN", "program": "dft", "energy_above_hull_meV_per_atom": 54, "magnetic_order": "none"}, "notes_on_the_results": {"notes": ["By Löwdin's projections, Cu1's d orbitals hold 9.68 electrons, and dxy + dx²−y² − (dxz + dyz)/2 − dz² is +0.26, with z along the axis of Vzz; Cu3's d orbitals hold 9.67 electrons, and dxy + dx²−y² − (dxz + dyz)/2 − dz² is +0.24, with z along the axis of Vzz; Cu4's d orbitals hold 9.68 electrons, and dxy + dx²−y² − (dxz + dyz)/2 − dz² is +0.27, with z along the axis of Vzz. These counts move charge from anions to cations, so they compare only between sites with like neighbours, and to about 0.03 electron. A positive imbalance makes Vzz more positive, but uneven p orbitals, which aren't counted, often outweigh it.", "Where the asymmetry is near 1, Vzz's sign and axis say little.", "The remaining notes are on the crystal's structure and ground state.", "The crystal's relaxation began in space group P1 with 28 atoms in the primitive cell, and ended within 0.03 Å of the higher symmetry of space group P-1.", "Learned potentials relaxed some other structures of this formula and put them higher, and DFT didn't calculate them, so one may still be lower."]}, "run_times": {"this_property": ["r²SCAN single point with electric field gradients (28 atoms, 120 k-points): 41 s on 16 vCPUs (AMD EPYC).", "r²SCAN single point (28 atoms, 120 k-points): 43 s on 16 vCPUs (AMD EPYC).", "Together these used 22 vCPU-minutes."]}}